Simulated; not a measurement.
{"formula": "La2Mg4CuAg", "space_group": "Amm2", "property": "relaxed structure and formation energy", "method": {"name": "r²SCAN", "program": "dft", "known_error": "On alloys and other crystals with few anions or none in our tests, it missed measured formation enthalpies by 0.05 eV per atom and volumes by 1.5% on average. Its competing phases and elements may have used any of our builds. Put on one zero, their energies agreed within 0.13 meV per atom in nine of ten, but about one magnetic run in fifty ended in another state."}, "notes": ["A learned potential took the relaxation's first steps, and DFT finished it. No distortion of lower symmetry was looked for, except any that an order of spins or orbitals brings, so the crystal may be unstable against one.", "The hull is built from a list of measured and predicted phases of these elements, in the same method. Most of those were relaxed by a learned potential and then loosely by DFT, which in a few left the potential's cell as it was.", "In our tests the cohesive energies of 22 transition metals missed by 0.4 eV per atom on average, and a compound carries its elements' errors in proportion.", "The states at the Fermi level are averaged over about 0.1 eV.", "A label such as La1 counts that element's sites, in the structure's order.", "The formation energy is relative to double hcp La, hcp Mg, fcc Cu and fcc Ag.", "Our list of phases has no other structure of this formula, so none was compared."], "values": {"formation_energy_eV_per_atom": -0.2, "energy_above_hull_meV_per_atom": 4, "cohesive_energy_eV_per_atom": 2.88, "band_gap_eV": 0.0, "states_at_fermi_level_per_eV_per_atom": 0.56, "unenhanced_sommerfeld_coefficient_mJ_per_K2_per_mol_of_atoms": 1.31, "density_g_per_cm3": 4.64, "volume_Å3_per_atom": 24.42, "magnetic_order": "none", "dimensions_of_bonding": 3, "is_polar": true, "nearest_neighbours_Å": {"Mg–Cu": 2.73, "Mg–Ag": 2.82, "La–Cu": 2.97, "La–Ag": 3.0}, "neighbours": {"La1": "3 Cu (1 at 2.97 and 2 at 3.21 Å) and 10 Mg (2 at 3.42 and 8 at 3.50 Å)", "La2": "3 Ag (1 at 3.00 and 2 at 3.19 Å) and 10 Mg (2 at 3.45, 4 at 3.56 and 4 at 3.57 Å)", "Mg1": "1 Ag at 2.82 Å, 2 Cu at 2.88 Å, 4 Mg (1 at 3.08, 2 at 3.20 and 1 at 3.29 Å) and 5 La (1 at 3.42, 2 at 3.50 and 2 at 3.57 Å)", "Mg2": "1 Cu at 2.73 Å, 2 Ag at 2.94 Å, 4 Mg (2 at 3.20, 1 at 3.28 and 1 at 3.29 Å) and 5 La (1 at 3.45, 2 at 3.50 and 2 at 3.56 Å)", "Cu": "6 Mg (2 at 2.73 and 4 at 2.88 Å) and 3 La (1 at 2.97 and 2 at 3.21 Å)", "Ag": "6 Mg (2 at 2.82 and 4 at 2.94 Å) and 3 La (1 at 3.00 and 2 at 3.19 Å)"}, "lowest_mixture_of_other_formulas": [{"formula": "LaMg2Ag", "space_group": "Cmcm", "share_of_atoms": 0.5, "formation_energy_eV_per_atom": -0.238, "structure_is_from": "OQMD"}, {"formula": "LaMg2Cu", "space_group": "Cmcm", "share_of_atoms": 0.5, "formation_energy_eV_per_atom": -0.171, "structure_is_from": "OQMD"}], "energy_above_that_mixture_meV_per_atom": 4}, "structure": {"cell": {"a": 8.162, "b": 4.594, "c": 10.422}, "sites": [["La", "2a", 0, 0, 0], ["La", "2b", 0.5, 0, 0.1112], ["Mg", "4c", 0.1887, 0, 0.7065], ["Mg", "4c", 0.2989, 0, 0.4026], ["Cu", "2a", 0, 0, 0.285], ["Ag", "2b", 0.5, 0, 0.8233]], "relaxed_in": "r²SCAN", "before_relaxation": {"source": "a calculated one from the Open Quantum Materials Database", "space_group": "Amm2", "cell": {"a": 8.217, "b": 4.507, "c": 10.491}, "sites": [["La", "2a", 0, 0, 0], ["La", "2b", 0.5, 0, 0.1165], ["Mg", "4c", 0.189, 0, 0.7071], ["Mg", "4c", 0.2983, 0, 0.4087], ["Cu", "2a", 0, 0, 0.2878], ["Ag", "2b", 0.5, 0, 0.8281]]}}, "notes_on_the_results": {"notes": ["No lower state came from starting with parallel or opposed spins."]}, "run_times": {"relaxation_and_ground_state": ["The learned potential PET-MAD, first guess at the structure, which DFT may not use (8 atoms): 17 s on 4 vCPUs (AMD EPYC).", "r²SCAN single point, 7 runs (8 atoms): from 18 s (192 k-points, light settings) to 32 s (192 k-points, spin-polarised, light settings) on 4 vCPUs (AMD EPYC), summing to 3.2 min.", "r²SCAN single point, 4 runs (16 atoms, 96 k-points, spin-polarised, light settings): 21 to 26 s each on 16 vCPUs (AMD EPYC), summing to 93 s.", "r²SCAN relaxation (8 atoms, 240 k-points, 5 steps): 15 s on 16 vCPUs (AMD EPYC).", "r²SCAN single point with band energies (8 atoms, 240 k-points, bands at 193 k-points): 15 s on 16 vCPUs (AMD EPYC).", "Together these used 47 vCPU-minutes."]}}